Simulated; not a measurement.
{"formula": "La5Ag2N2", "space_group": "Ima2", "property": "relaxed structure and formation energy", "method": {"name": "r²SCAN+rVV10", "program": "dft"}, "notes": ["The hull is built from a list of measured and predicted phases of these elements, in the same method. Most of those were relaxed by a learned potential and then loosely by DFT, which in a few left the potential's cell as it was.", "In our tests the cohesive energies of 22 transition metals missed by 0.4 eV per atom on average, and a compound carries its elements' errors in proportion.", "The states at the Fermi level are averaged over about 0.1 eV.", "A label such as La1 counts that element's sites, in the structure's order.", "The formation energy is relative to double hcp La, fcc Ag and N₂ molecules.", "Our list of phases has no other structure of this formula, so none was compared."], "structure": {"cell": {"a": 18.77, "b": 7.291, "c": 7.125}, "sites": [["La", "4b", 0.25, 0.1426, 0], ["La", "8c", 0.0151, 0.2425, 0.1203], ["La", "8c", 0.141, 0.5649, 0.9005], ["Ag", "8c", 0.1066, 0.5149, 0.3599], ["N", "4a", 0, 0, 0.3773], ["N", "4b", 0.25, 0.0699, 0.3327]], "relaxed_in": "r²SCAN+rVV10", "before_relaxation": {"source": "a calculated one from the Alexandria database", "space_group": "Ima2", "cell": {"a": 18.802, "b": 7.363, "c": 7.205}, "sites": [["La", "4b", 0.25, 0.1478, 0], ["La", "8c", 0.0149, 0.2425, 0.1116], ["La", "8c", 0.1405, 0.5637, 0.8903], ["Ag", "8c", 0.1075, 0.5154, 0.3509], ["N", "4a", 0, 0, 0.3659], ["N", "4b", 0.25, 0.07, 0.3261]]}}, "values": {"formation_energy_eV_per_atom": -0.771, "energy_above_hull_meV_per_atom": 70, "cohesive_energy_eV_per_atom": 4.89, "band_gap_eV": 0.0, "states_at_fermi_level_per_eV_per_atom": 0.73, "unenhanced_sommerfeld_coefficient_mJ_per_K2_per_mol_of_atoms": 1.72, "density_g_per_cm3": 6.39, "volume_Å3_per_atom": 27.09, "magnetic_order": "none", "dimensions_of_bonding": 3, "is_polar": true, "nearest_neighbours_Å": {"La–N": 2.32, "La–Ag": 3.09}, "neighbours": {"La1": "2 N at 2.41 and 2.43 Å (132° apart), 2 Ag at 3.09 Å and 6 La (2 at 3.76, 2 at 3.82 and 2 at 3.89 Å)", "La2": "2 N at 2.56 and 2.57 Å (167° apart), 4 Ag at 3.13 to 3.38 Å and 8 La at 3.56 to 3.82 Å", "La3": "2 N at 2.32 and 2.69 Å (141° apart), 3 Ag (1 at 3.14, 1 at 3.36 and 1 at 3.92 Å) and 6 La at 3.61 to 3.82 Å", "Ag": "8 La (7 at 3.09 to 3.38 and 1 at 3.92 Å)", "N1": "6 La (2 at 2.56, 2 at 2.57 and 2 at 2.69 Å) [NLa₆ octahedron, angles 86 to 95°]", "N2": "4 La (2 at 2.32, 1 at 2.41 and 1 at 2.43 Å) [NLa₄ tetrahedron, angles 105 to 124°]"}, "lowest_mixture_of_other_formulas": [{"formula": "La3AgN", "space_group": "Pnma", "share_of_atoms": 0.741, "formation_energy_eV_per_atom": -0.774, "structure_is_by_analogy": true}, {"formula": "LaN", "space_group": "I4mm", "share_of_atoms": 0.148, "formation_energy_eV_per_atom": -1.593, "structure_is_from": "our own calculations"}, {"formula": "LaAg2", "space_group": "Imma", "share_of_atoms": 0.111, "formation_energy_eV_per_atom": -0.283, "structure_is_from": "the Materials Project"}], "energy_above_that_mixture_meV_per_atom": 70}, "notes_on_the_results": {"notes": ["DFT reaches this structure both by itself and after a learned potential has taken the relaxation's first steps. No distortion of lower symmetry was looked for, except any that an order of spins or orbitals brings, so the crystal may be unstable against one.", "The LaN in the mixture lies 10 meV per atom below a measured form, which is in space group Fm-3m (COD 1537959).", "No lower state came from starting with parallel spins. The first, coarse run had moments, which died in the relaxation."], "on_the_method": {"known_error": "On compounds with a large volume per atom in our tests, it missed measured formation enthalpies by 0.06 eV per atom and volumes by 1.7% on average. Its competing phases and elements may have used any of our builds. Put on one zero, their energies agreed within 0.13 meV per atom in nine of ten, but about one magnetic run in fifty ended in another state."}}, "run_times": {"relaxation_and_ground_state": ["The learned potential PET-MAD, first guess at the structure, which DFT may not use (18 atoms): 14 s on 4 vCPUs (AMD EPYC).", "r²SCAN+rVV10 single point, 3 runs (18 atoms): from 38 s (64 k-points, light settings) to 78 s (24 k-points, spin-polarised) on 4 vCPUs, summing to 3.0 min.", "r²SCAN+rVV10 single point, 3 runs (18 atoms): from 22 s to 27 s (both of those: 64 k-points, spin-polarised, light settings) on 16 vCPUs (AMD EPYC), summing to 74 s.", "r²SCAN+rVV10 relaxation, 2 runs (18 atoms, spin-polarised): 43 s (32 k-points, 5 steps) and 2.0 min (96 k-points, 6 steps) on 16 vCPUs (AMD EPYC).", "r²SCAN+rVV10 single point with band energies (18 atoms, 120 k-points, bands at 108 k-points): 73 s on 16 vCPUs (Intel Xeon).", "Together these used 96 vCPU-minutes."]}}